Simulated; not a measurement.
{"formula": "SrCuAs", "space_group": "I4_1md", "property": "band gap", "method": {"name": "HSE06, without phonons or spin–orbit coupling, but for the values that name the coupling", "program": "dft", "known_error": "In our tests on 80 compounds of Cu or Ag, HSE06 missed the measured gap by 0.35 eV on average, and was usually too narrow."}, "notes": ["HSE06's band edges were sought on its k-mesh, at points where the ground state's bands lie at or near their edges, and where its own levels pointed to a narrower gap. So a place that symmetry doesn't fix is usually taken from those bands, and is only rough.", "The change that spin–orbit coupling makes to the gap is from HSE06 made self-consistent with it.", "Coordinates of k are in the reciprocal axes of the conventional cell."], "caution": "The crystal's structure or ground state is in some doubt; see the notes after the results.", "structure": {"cell": {"a": 4.278, "c": 14.64}, "sites": [["Sr", "4a", 0, 0, 0], ["Cu", "4a", 0, 0, 0.4156], ["As", "4a", 0, 0, 0.5833]], "relaxed_in": "r²SCAN", "starting_structure": "a calculated one from the Alexandria database"}, "values": {"band_gap_eV": 0.62, "gap_type": "indirect", "valence_top_at": "near k = (0.41, 0, 1)", "conduction_bottom_at": "zone-boundary point k = (0.5, 0.5, 0)", "least_direct_gap_eV": 0.81, "least_direct_gap_at": "Γ", "band_gap_with_spin_orbit_eV": 0.59, "least_direct_gap_with_spin_orbit_eV": 0.8}, "ground_state": {"method": "r²SCAN", "program": "dft", "energy_above_hull_meV_per_atom": 53, "band_gap_eV": 0.2, "magnetic_order": "none"}, "notes_on_the_results": {"notes": ["The remaining notes are on the crystal's structure and ground state.", "The crystal lies 53 meV per atom above another structure of this formula, one from the Materials Project in space group P6_3/mmc."]}, "run_times": {"this_property": ["HSE06 single point with band energies, 2 runs (6 atoms, 147 k-points): 28 s (bands at 3 k-points) and 31 s (bands at 6 k-points) on 16 vCPUs (Intel Xeon).", "r²SCAN+SOC single point with band energies (6 atoms, 100 k-points, with a search for the band edges over many further k-points): 13 s on 16 vCPUs (Intel Xeon).", "HSE06+SOC single point with band energies, 2 runs (6 atoms, 147 k-points, bands at 3 k-points): 2.7 to 4.0 min each on 16 vCPUs.", "Together these used 2.1 vCPU-hours."]}}